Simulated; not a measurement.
{"film": "amorphous In–Ga–Zn oxide (In:Ga:Zn = 2:1:3)", "defect": "an oxygen vacancy", "series": "Oxygen vacancies in amorphous In–Ga–Zn oxide (In:Ga:Zn = 2:1:3), from site to site", "method": "Plane-wave PAW DFT in our DFT code, at the one k-point (¼, ¼, ¼) and at the film's own fixed lattice. r²SCAN found the structures, with the middle of a smooth cutoff at 330 eV in the searches and then at 540 eV. HSE06, DD-PBE0 and HISS are single points at those structures, at 510 eV. DD-PBE0 has 1/ε∞ = 0.26 of exact exchange, by the film's calculated ε∞, and HISS is a double range-separated hybrid. An even number of electrons was relaxed without spin, and then tested for a lower magnetic state in r²SCAN, but in the hybrids only at saddles with a narrow gap. \"HSE06, relaxed\" is no single point, but has each structure converged again in HSE06. At each charge DFT relaxed starting structures about the site, and for a full shell that stayed there a learned potential proposed more. The lowest form at the site was taken, which needn't be the lowest in the cell. Where hops were searched, it then settled, step by step, into any lower minimum that it reaches with its electrons kept, either over less than 0.2 eV or, if that minimum is no hop away, by a way no higher than its lowest hop. Values are for the settled form unless they say otherwise. A vacancy lies at that O site of the perfect film which is left over when all O are matched to those by the least movement, so it can move while trapped electrons stay on some of the same metals. An ionised one often settles at another site, and its main level then includes that move. Annealing, which wasn't done, would let an ionised one find lower sites and the glass close up further about it, and so raise its levels. A formation energy has the Fermi level at the conduction edge, counts O from ½O₂ and H from ½H₂ at rest, and has Kumagai and Oba's correction for a charge's images. A level (q/q′) is the Fermi level at which those charges tie. Levels are counted from the same method's conduction edge in the perfect cell, with its atoms at rest, so a negative one is in the gap and a positive one in the band. That edge is at Γ, from a 2×2×2 mesh. Electrons that spread over more than a quarter of the atoms are the band's, and give no value. Atoms' shares and charges, lengths and harmonic wavenumbers are r²SCAN's. A free energy adds the ideal gas and three modes for each atom that comes or goes, and no other change in the film's vibrations or edges. To see whether the glass itself had relaxed, each full shell's form was undone, with any missing O put back in the best of up to 25 holes. A form one hop away wasn't, and may include such a gain. It's the end of one of the lowest few hops, and others may end lower. In, Ga and Zn count as bonded to O within 2.65, 2.35 and 2.5 Å, and to H within 2.45, 2.2 and 2.25. A bond to O is broken or made if it passes that by 0.15 Å on both sides. Coordinates are in Å from the O, the vacant site, the H or the middle of two H.", "film's_making": "The film is modelled by 7 cubic, periodic and stoichiometric cells of 162 atoms, with no surface and no hydrogen of their own. A learned potential cooled each from a melt, at 10 K/ps from 1,900 to 700 K, at no pressure. 3 more of this film's cells were dropped for beginning to crystallise. r²SCAN relaxed the cells to zero pressure, though a cube keeps a shear stress of about 1 GPa, and aged them: it put a vacancy (neutral, and +2) or a proton at each O, or a hydride beside each metal atom, relaxed, undid that and relaxed again, and kept any form that was over 0.04 eV lower with no O–O or metal–metal bond. A wider search can still find lower ones. A sputtered or ALD film isn't made so, and its structure may differ.", "known_errors": "At 34 sites r²SCAN's search was repeated with twice the effort and another seed. Of their 60 forms, 49 kept their energy within 0.05 eV. Seven came out lower, by up to 0.4 eV (about 30% of r²SCAN's gap), and four higher, by up to 0.75. Forms in five compositions were relaxed again in cells eight times as large, in r²SCAN at the lower cutoff and with no new search. Some bare vacancies then gave their electrons to the band, and fell by 0.4 to 1.5 eV (30% of r²SCAN's gap or more), so the small cell can hold forms that a film wouldn't. They were all three neutral ones whose filled level lay within 0.3 eV of the conduction edge, three of 13 from there to 0.7, and seven of nine at +1 within 0.6, but none of 13 deeper forms. With electrons kept at the defect, 39 levels moved by 0.05 eV (root mean square; 4% of that gap), and 81 formation energies by 0.06, but 20 others, in which more than five atoms move over 0.5 Å, by 0.18 (15%). At the same structures, 16 r²SCAN levels differed in VASP by 0.04 eV, and 40 formation energies by 0.07 (root mean squares; 3 and 5% of the gap). From each method's conduction edge, 29 levels lay on average 0.57 eV higher in r²SCAN than in the RPA with G₀W₀'s edge, and 0.40 higher in HSE06 (19 and 14% of G₀W₀'s gap). DD-PBE0's and HISS's differed from the RPA's by 2 and 5% of it (root mean squares), though their gaps are 17% wider. Where the ionised vacancy barely stays at its site, how far it settles depends on the search. ", "lab_check": "We found no measured thermodynamic level or formation energy of this defect in an amorphous film, so those and their trends with composition are unchecked. In crystalline ZnO, each method makes the vacancy deep, with no stable +1 charge, as is observed. Its filled level's depth there was 32% (1.0 eV) less than its absorption peak's energy in HSE06, which misses our bar of 0.8 eV, and 9 to 11% less in DD-PBE0 and HISS. With no bar set, 53 neutral vacancies' filled levels in amorphous InGaZnO₄ were compared with the mean optical depths of states in two sorts of transistor, which were put down to vacancies only by comparison with DFT. On average HSE06's were 17 and 31% too shallow, DD-PBE0's 36 and 13% too deep, and HISS's within 15%. HSE06's gap of amorphous InGaZnO₄ is 21% under measured ones, and DD-PBE0's and HISS's are 8 to 9% over.", "cell": {"atoms": "In24 Ga12 Zn36 O90", "side_Å": 12.56, "film's_density_g/cm³": 6.06}, "site": "cell 6, site 119 (In3Zn), an O that was chosen at random, apart from its cell's others", "that_O_in_the_perfect_film": {"its_metals_(and_how_many_O_each_has)": "In at 2.05 Å (5 O), Zn at 2.16 Å (5 O), In at 2.28 Å (6 O), In at 2.29 Å (6 O)", "Bader_charge_e": -1.27, "electron's_potential_energy_over_the_mean_at_O_eV": 0.33, "atoms_within_3.5_Å_xyz": "O 0.00 0.00 0.00; In 0.25 -1.55 -1.32; Zn 1.70 0.86 1.03; In -1.00 -0.62 1.95; In -0.14 1.75 -1.47; O 0.24 1.15 2.28; O 0.94 0.16 -2.53; Zn -2.64 0.14 -0.54; O -2.00 -1.65 -1.09; O 0.30 -2.35 1.74; O 1.57 2.47 -0.31; O -2.57 0.70 1.35; O -2.02 1.19 -2.18; O 3.14 -0.56 0.78; Zn -1.49 2.29 1.96; O -1.28 3.19 0.20; O 2.02 -2.73 -0.65"}, "cell's_gap_eV": {"r²SCAN": 1.0, "HSE06": 2.11, "DD-PBE0": 2.89, "HISS": 3.0, "HSE06, relaxed": 2.18}, "calculated_static_permittivity_in_the_correction": 14.4, "charges": [{"charge": "+2", "starting_structures": "28, of which 1 went to another place or bonding", "film's_change": {"furthest_move": "Zn by 1.17 Å", "move_over_0.5_Å": "2 Zn, 1 O, 1 Ga and 1 In", "bonds_broken": "1 Ga–O and 1 Zn–O", "bonds_made": "1 In–O, 1 Ga–O and 1 Zn–O"}, "atoms_within_3.5_Å_xyz": "O 0.89 0.05 -1.40; O 0.24 0.88 1.96; In 0.22 -1.94 -0.99; Zn 1.92 0.89 1.03; In -0.20 1.91 -1.45; In -1.18 -0.72 2.09; O 0.25 -2.27 1.42; O -1.94 -1.64 -0.99; Zn -2.76 0.10 -0.60; O -2.54 0.63 1.27; O 1.55 2.53 -0.22; O -2.02 1.19 -2.11; Zn -1.49 2.22 1.84; O 3.21 -0.58 0.78; O -1.28 3.19 0.16", "formation_energy_eV": {"r²SCAN": 2.19, "HSE06": 2.34, "DD-PBE0": 3.05, "HISS": 3.43, "HSE06, relaxed": 2.36}, "of_which_the_images'_correction_in_r²SCAN_eV": 0.36, "a_lower_form_one_hop_away": {"hop": "the vacancy moves", "barrier_in_r²SCAN_eV": 0.93, "formation_energy_eV": {"r²SCAN": 1.77, "HSE06": 1.84, "DD-PBE0": 2.54, "HISS": 2.74, "HSE06, relaxed": 1.9}}}, {"charge": "+1", "starting_structures": "4, of which 4 gave electrons to the conduction band", "no_form": "r²SCAN found none here, and the hybrids weren't tried."}, {"charge": "0", "starting_structures": "37, of which 9 gave electrons to the conduction band", "trapped_electrons": {"of_the_highest_filled_level": "In with 4 O has 20% (and gains 0.60 e)"}, "film's_change": {"furthest_move": "Zn by 0.41 Å", "bonds_broken": "1 Zn–O"}, "atoms_within_3.5_Å_xyz": "In 0.25 -1.52 -1.12; O 0.23 0.95 2.02; Zn 1.88 0.89 1.03; In -1.10 -0.74 2.02; O 0.89 0.23 -2.36; In -0.19 1.95 -1.61; Zn -2.73 0.15 -0.59; O -2.07 -1.63 -1.06; O 1.54 2.45 -0.31; O -2.55 0.64 1.30; O 0.30 -2.36 1.77; O -2.06 1.23 -2.16; Zn -1.50 2.23 1.85; O 3.16 -0.56 0.79; O -1.28 3.19 0.14", "trapped_electrons'_Kohn–Sham_level_eV": {"r²SCAN": 0.15, "HSE06": -0.13, "DD-PBE0": -0.77, "HISS": -0.33, "HSE06, relaxed": -0.48}, "formation_energy_eV": {"r²SCAN": 3.15, "HSE06": 2.96, "DD-PBE0": 3.04, "HISS": 3.5, "HSE06, relaxed": 2.92}}], "level_(+2/0)_from_the_conduction_edge_eV": {"r²SCAN": 0.48, "HSE06": 0.31, "DD-PBE0": -0.01, "HISS": 0.03, "HSE06, relaxed": 0.28}, "that_level_with_the_lower_forms_one_hop_away_eV": {"r²SCAN": 0.69, "HSE06": 0.56, "DD-PBE0": 0.25, "HISS": 0.38, "HSE06, relaxed": 0.51}, "stable_charge_at_the_conduction_edge,_before_any_hop": {"r²SCAN": "+2", "HSE06": "+2", "DD-PBE0": "0", "HISS": "+2", "HSE06, relaxed": "+2"}, "those_methods_agree_on_it": false, "notes": ["At charge 0, in r²SCAN and HSE06, the highest filled level lies over the conduction edge or within 0.3 eV of it, so in a larger cell the band may take its electrons.", "At charge 0, r²SCAN's search found a way under 0.2 eV high on which it gives electrons to the conduction band.", "In DD-PBE0, the other charge is the stable one after that hop."], "note_on_the_runs": "A run of rough relaxations has up to four, with the time of all and the steps of the longest.", "run_times": ["rough r²SCAN relaxations of a search, in our DFT code, 29 runs (161 to 162 atoms): 36 to 500 s each on 8 vCPUs (AMD EPYC, Intel Xeon).", "relaxations with a learned potential, and not DFT, 2 runs (161 atoms): 6 to 7 s each on one shared H100.", "r²SCAN relaxation and single point, in our DFT code, 4 runs (161 to 162 atoms): 141 to 323 s each on 8 vCPUs (AMD EPYC).", "single points in HSE06, DD-PBE0, HISS, with the search for lower states, in our DFT code, 3 runs (161 to 162 atoms): 36 to 43 s each on one H200.", "HSE06 relaxation and single point, in our DFT code, 3 runs (161 to 162 atoms): 19 to 24 s each on one H200.", "rough r²SCAN relaxations of a search, in our DFT code (161 atoms): 335 s on 4 vCPUs (Intel Xeon).", "the molecule O₂ in each method, in our DFT code (2 atoms): 46 s on one H200.", "r²SCAN force constants by finite differences, in our DFT code (162 atoms): 211 s on 8 vCPUs (AMD EPYC).", "single points in r²SCAN, HSE06, DD-PBE0, HISS, with the search for lower states, in our DFT code (162 atoms): 98 s on one H200.", "single points in HSE06, with the search for lower states, in our DFT code (162 atoms): 36 s on one H200."]}